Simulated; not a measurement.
{"formula": "Ba3NiSb2O9", "space_group": "P6_3/mmc", "property": "surface energy and band edges", "of": {"face": "(1 0 -1 1)", "terminations": ["BaO, with Ni at 0.38 Å beneath it as cut", "Ba2O5, with O at 0.15 Å beneath it as cut"]}, "method": {"name": "r²SCAN+U (U = 2.4 eV on Ni) on a slab", "program": "dft"}, "notes": ["The cut breaks 24.6 Ba–O (2.93 to 3.00 Å), 4.5 Ni–O (2.10 Å) and 1.1 Sb–O (1.93 Å) bonds per nm², for the two new faces together.", "The slab's two sides differ, so its energy and stress are their means, and any pair of numbers is in the order of the terminations.", "With a U, the d or f electrons at a face may have several states, and no other was sought.", "The slab is bare and stoichiometric. A learned potential (PET-OMat) chose its cut.", "The values leave out spin–orbit coupling.", "The remaining notes are on the crystal's structure and ground state.", "In our tests on oxides of divalent Mn or Ni, the gap in r²SCAN with a U was mostly too narrow, by up to 1.8 eV.", "r²SCAN+U can choose the wrong magnetic order, or give one to a crystal that really has none."], "caution": "Some of these results are doubtful; see the notes after them.", "structure": {"cell": {"a": 5.85, "c": 14.449}, "sites": [["Ba", "2b", 0, 0, 0.25], ["Ba", "4f", "1/3", "2/3", 0.0876], ["Ni", "2a", 0, 0, 0], ["Sb", "4f", "1/3", "2/3", 0.6513], ["O", "6h", 0.5183, 0.0366, 0.25], ["O", "12k", 0.1689, 0.3378, 0.5838]], "relaxed_in": "r²SCAN+U (U = 2.4 eV on Ni)", "starting_structure": "a calculated one from the Materials Project", "slab": {"atoms": 300, "thickness_A": 23.9, "surface_cell": {"a": 11.7, "b": 15.59, "gamma": 79.2}}}, "values": {"mean_surface_energy_J_per_m2": null, "ionisation_energy_eV": null, "electron_affinity_eV": null}, "ground_state": {"method": "r²SCAN+U", "program": "dft", "energy_above_hull_meV_per_atom": 0, "magnetic_order": "antiferromagnetic"}, "notes_on_the_results": {"notes": ["As cut, the slab has an electric field inside, from a polar cut or from charge that passes between its sides, and it wasn't relaxed. Another termination of this face needn't have one. Such a field tilts a slab's levels, and makes its energy depend on its thickness. So its figures are unreliable, and none is given as a value.", "The remaining notes are on the crystal's structure and ground state.", "A non-collinear magnetic order, of which none was calculated, is likely to be lower."], "on_the_method": {"known_error": "None applies, since it gives no value."}}, "run_times": {"this_property": ["The learned potential PET-OMat, first guess at the structure, which DFT may not use (60 atoms): 17 s on 4 vCPUs (AMD EPYC).", "The learned potential PET-OMat, screening and relaxations of candidate slabs, 5 runs: from 12 s (at most 96 atoms) to 20 min (at most 200 atoms, 8 faces) on 16 vCPUs (AMD EPYC), summing to 33 min.", "r²SCAN+U single point, 15 runs (spin-polarised): from 27 s (60 atoms, 16 k-points) to 25 min (300 atoms, 4 k-points, cell with vacuum) on 16 vCPUs (AMD EPYC), summing to 1.7 h.", "r²SCAN+U single point, 2 runs (300 atoms, 20 k-points, spin-polarised, cell with vacuum): 60 to 84 min each on 32 vCPUs (Intel Xeon).", "r²SCAN+U relaxation in a fixed cell, 5 runs (spin-polarised, cell with vacuum): from 1.7 min (60 atoms, 6 k-points, 8 steps) to 11 min (180 atoms, 6 k-points, 7 steps) on 16 vCPUs (AMD EPYC), summing to 34 min.", "r²SCAN+U relaxation in a fixed cell (300 atoms, 4 k-points, spin-polarised, cell with vacuum, 11 steps): 30 min on 32 vCPUs (AMD EPYC).", "r²SCAN+U single point with band energies (300 atoms, 4 k-points, bands at 14 k-points, spin-polarised, cell with vacuum): 30 min on 32 vCPUs (AMD EPYC).", "r²SCAN+U single point with band energies, 4 runs (8 k-points, spin-polarised): from 13 s (60 atoms, bands at 1 k-point) to 22 min (180 atoms, bands at 18 k-points, cell with vacuum) on 16 vCPUs (AMD EPYC), summing to 32 min.", "HSE06 single point with band energies (60 atoms, 6 k-points, bands at 5 k-points, spin-polarised): 76 s on 32 vCPUs (AMD EPYC).", "HSE06 single point, out of memory (180 atoms, 2 k-points, spin-polarised, cell with vacuum): 22 s on 16 vCPUs (AMD EPYC).", "HSE06 single point, 2 runs (spin-polarised, cell with vacuum): 4.2 min (60 atoms, 6 k-points) and 11 min (120 atoms, 3 k-points) on 16 vCPUs (AMD EPYC).", "Together these used 168 vCPU-hours.", "These runs were for 4 cuts of its faces together."]}}